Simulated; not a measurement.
{"formula": "Li2Sr8B20O36(B2O5)(OH)2", "space_group": "P-1", "property": "electric field gradients and quadrupole couplings", "method": {"name": "r²SCAN", "program": "dft", "known_error": "In our tests on 74 crystals, 83 quadrupole couplings of various elements lay typically 10% from the measured ones, and within 25% four times in five, though small ones can be far off."}, "notes": ["The gradients are for atoms at rest. Vzz is the tensor's principal value of largest size. A coupling is the size of eQVzz/h, for the isotope's tabulated quadrupole moment Q (Stone, IAEA, INDC(NDS)-0833, 2021). A site's number counts its element's sites in the structure's order.", "Our tests had no ²H. Where water or a CH₃, NH₃ or NH₄ group turns, a measured coupling is an average, and can be far smaller.", "The remaining notes are on the crystal's structure and ground state.", "The gap in r²SCAN is typically 20 to 30% too narrow, by our tests."], "caution": "Some of these results are doubtful; see the notes after them.", "structure": {"cell": {"a": 6.483, "b": 8.463, "c": 14.874, "alpha": 101.26, "beta": 93.97, "gamma": 90.54}, "sites": [["Li", "2i", 0.3527, 0.6848, 0.974], ["Sr", "2i", 0.0405, 0.5989, 0.7681], ["Sr", "2i", 0.1195, 0.0727, 0.7202], ["Sr", "2i", 0.3556, 0.0251, 0.1186], ["Sr", "2i", 0.4874, 0.619, 0.3954], ["H", "2i", 0.431, 0.0114, 0.5604], ["B", "2i", 0.0394, 0.6806, 0.0775], ["B", "2i", 0.0601, 0.3193, 0.5614], ["B", "2i", 0.1207, 0.9327, 0.9253], ["B", "2i", 0.1585, 0.2355, 0.3965], ["B", "2i", 0.2081, 0.7073, 0.5639], ["B", "2i", 0.2358, 0.3441, 0.0412], ["B", "2i", 0.3237, 0.3528, 0.8792], ["B", "2i", 0.3605, 0.7328, 0.1966], ["B", "2i", 0.3686, 0.9916, 0.3268], ["B", "2i", 0.464, 0.4469, 0.19], ["B", "2i", 0.4724, 0.2752, 0.3198], ["O", "1a", 0, 0, 0], ["O", "2i", 0.0247, 0.3431, 0.0164], ["O", "2i", 0.0274, 0.9106, 0.8393], ["O", "2i", 0.0714, 0.7517, 0.6288], ["O", "2i", 0.0964, 0.3232, 0.8575], ["O", "2i", 0.1198, 0.3447, 0.6504], ["O", "2i", 0.1506, 0.6939, 0.4709], ["O", "2i", 0.1997, 0.3102, 0.495], ["O", "2i", 0.206, 0.0671, 0.3808], ["O", "2i", 0.2439, 0.7076, 0.0989], ["O", "2i", 0.2625, 0.3259, 0.3385], ["O", "2i", 0.2692, 0.866, 0.2539], ["O", "2i", 0.2976, 0.335, 0.1296], ["O", "2i", 0.3188, 0.896, 0.9474], ["O", "2i", 0.3489, 0.5863, 0.2318], ["O", "2i", 0.372, 0.5136, 0.865], ["O", "2i", 0.3727, 0.343, 0.9771], ["O", "2i", 0.4081, 0.6751, 0.5837], ["O", "2i", 0.4281, 0.2266, 0.8212], ["O", "2i", 0.4378, 0.6319, 0.7403], ["O", "2i", 0.4768, 0.0879, 0.6151], ["O", "2i", 0.489, 0.1049, 0.2866]], "relaxed_in": "r²SCAN", "starting_structure": "a calculated one from the Materials Project"}, "values": {"sites": {"Li": {"Vzz_1e21_V_per_m2": 0.193, "asymmetry": 0.43, "isotope": "7Li", "quadrupole_coupling_size_MHz": 0.187, "highest_NQR_line_MHz": 0.096}, "Sr1": {"Vzz_1e21_V_per_m2": -5.35, "asymmetry": 0.6, "isotope": "87Sr", "quadrupole_coupling_size_MHz": 39.4, "highest_NQR_line_MHz": 6.37}, "Sr2": {"Vzz_1e21_V_per_m2": -5.44, "asymmetry": 0.67, "isotope": "87Sr", "quadrupole_coupling_size_MHz": 40.1, "highest_NQR_line_MHz": 6.43}, "Sr3": {"Vzz_1e21_V_per_m2": 5.96, "asymmetry": 0.75, "isotope": "87Sr", "quadrupole_coupling_size_MHz": 44.0, "highest_NQR_line_MHz": 6.98}, "Sr4": {"Vzz_1e21_V_per_m2": -3.55, "asymmetry": 0.46, "isotope": "87Sr", "quadrupole_coupling_size_MHz": 26.2, "highest_NQR_line_MHz": 4.28}, "H": {"Vzz_1e21_V_per_m2": 4.45, "asymmetry": 0.04, "isotope": "2H", "quadrupole_coupling_size_MHz": 0.308, "highest_NQR_line_MHz": 0.234}, "B1": {"Vzz_1e21_V_per_m2": 2.56, "asymmetry": 0.31, "Vzz_axis": "at 90° to its shortest bond (to O)", "isotope": "11B", "quadrupole_coupling_size_MHz": 2.51, "highest_NQR_line_MHz": 1.28}, "B2": {"Vzz_1e21_V_per_m2": 2.53, "asymmetry": 0.64, "Vzz_axis": "along b", "isotope": "11B", "quadrupole_coupling_size_MHz": 2.48, "highest_NQR_line_MHz": 1.32}, "B3": {"Vzz_1e21_V_per_m2": 2.48, "asymmetry": 0.78, "Vzz_axis": "at 90° to its shortest bond (to O)", "isotope": "11B", "quadrupole_coupling_size_MHz": 2.44, "highest_NQR_line_MHz": 1.34}, "B4": {"Vzz_1e21_V_per_m2": 0.75, "asymmetry": 0.33, "Vzz_axis": "at 84° to its shortest bond (to O)", "isotope": "11B", "quadrupole_coupling_size_MHz": 0.736, "highest_NQR_line_MHz": 0.375}, "B5": {"Vzz_1e21_V_per_m2": 2.61, "asymmetry": 0.26, "Vzz_axis": "at 89° to its shortest bond (to O)", "isotope": "11B", "quadrupole_coupling_size_MHz": 2.56, "highest_NQR_line_MHz": 1.29}, "B6": {"Vzz_1e21_V_per_m2": 2.58, "asymmetry": 0.25, "Vzz_axis": "at 90° to its shortest bond (to O)", "isotope": "11B", "quadrupole_coupling_size_MHz": 2.53, "highest_NQR_line_MHz": 1.28}, "B7": {"Vzz_1e21_V_per_m2": 0.64, "asymmetry": 0.47, "Vzz_axis": "at 89° to its shortest bond (to O)", "isotope": "11B", "quadrupole_coupling_size_MHz": 0.624, "highest_NQR_line_MHz": 0.323}, "B8": {"Vzz_1e21_V_per_m2": 0.92, "asymmetry": 0.43, "Vzz_axis": "towards a neighbouring O", "isotope": "11B", "quadrupole_coupling_size_MHz": 0.901, "highest_NQR_line_MHz": 0.464}, "B9": {"Vzz_1e21_V_per_m2": 0.41, "asymmetry": 0.37, "Vzz_axis": "at 80° to its shortest bond (to O)", "isotope": "11B", "quadrupole_coupling_size_MHz": 0.406, "highest_NQR_line_MHz": 0.208}, "B10": {"Vzz_1e21_V_per_m2": 0.71, "asymmetry": 0.38, "Vzz_axis": "towards a neighbouring O", "isotope": "11B", "quadrupole_coupling_size_MHz": 0.694, "highest_NQR_line_MHz": 0.355}, "B11": {"Vzz_1e21_V_per_m2": 0.85, "asymmetry": 0.38, "Vzz_axis": "towards a neighbouring O", "isotope": "11B", "quadrupole_coupling_size_MHz": 0.833, "highest_NQR_line_MHz": 0.426}, "O1": {"Vzz_1e21_V_per_m2": 11.2, "asymmetry": 0.63, "isotope": "17O", "quadrupole_coupling_size_MHz": 6.96, "highest_NQR_line_MHz": 1.96}, "O2": {"Vzz_1e21_V_per_m2": 7.81, "asymmetry": 0.31, "isotope": "17O", "quadrupole_coupling_size_MHz": 4.83, "highest_NQR_line_MHz": 1.42}, "O3": {"Vzz_1e21_V_per_m2": -6.27, "asymmetry": 0.44, "isotope": "17O", "quadrupole_coupling_size_MHz": 3.88, "highest_NQR_line_MHz": 1.12}, "O4": {"Vzz_1e21_V_per_m2": 7.14, "asymmetry": 0.26, "isotope": "17O", "quadrupole_coupling_size_MHz": 4.42, "highest_NQR_line_MHz": 1.31}, "O5": {"Vzz_1e21_V_per_m2": 7.54, "asymmetry": 0.16, "isotope": "17O", "quadrupole_coupling_size_MHz": 4.67, "highest_NQR_line_MHz": 1.39}, "O6": {"Vzz_1e21_V_per_m2": -6.4, "asymmetry": 0.26, "isotope": "17O", "quadrupole_coupling_size_MHz": 3.96, "highest_NQR_line_MHz": 1.17}, "O7": {"Vzz_1e21_V_per_m2": 7.48, "asymmetry": 0.33, "isotope": "17O", "quadrupole_coupling_size_MHz": 4.63, "highest_NQR_line_MHz": 1.36}, "O8": {"Vzz_1e21_V_per_m2": 8.38, "asymmetry": 0.39, "isotope": "17O", "quadrupole_coupling_size_MHz": 5.19, "highest_NQR_line_MHz": 1.51}, "O9": {"Vzz_1e21_V_per_m2": 9.41, "asymmetry": 0.58, "isotope": "17O", "quadrupole_coupling_size_MHz": 5.82, "highest_NQR_line_MHz": 1.65}, "O10": {"Vzz_1e21_V_per_m2": 7.64, "asymmetry": 0.33, "isotope": "17O", "quadrupole_coupling_size_MHz": 4.73, "highest_NQR_line_MHz": 1.39}, "O11": {"Vzz_1e21_V_per_m2": 8.09, "asymmetry": 0.94, "isotope": "17O", "quadrupole_coupling_size_MHz": 5.01, "highest_NQR_line_MHz": 1.34}, "O12": {"Vzz_1e21_V_per_m2": 9.7, "asymmetry": 0.47, "isotope": "17O", "quadrupole_coupling_size_MHz": 6.0, "highest_NQR_line_MHz": 1.73}, "O13": {"Vzz_1e21_V_per_m2": 8.65, "asymmetry": 0.76, "isotope": "17O", "quadrupole_coupling_size_MHz": 5.35, "highest_NQR_line_MHz": 1.47}, "O14": {"Vzz_1e21_V_per_m2": -6.39, "asymmetry": 0.58, "isotope": "17O", "quadrupole_coupling_size_MHz": 3.96, "highest_NQR_line_MHz": 1.12}, "O15": {"Vzz_1e21_V_per_m2": 8.39, "asymmetry": 0.73, "isotope": "17O", "quadrupole_coupling_size_MHz": 5.19, "highest_NQR_line_MHz": 1.44}, "O16": {"Vzz_1e21_V_per_m2": 9.31, "asymmetry": 0.72, "isotope": "17O", "quadrupole_coupling_size_MHz": 5.76, "highest_NQR_line_MHz": 1.6}, "O17": {"Vzz_1e21_V_per_m2": 8.07, "asymmetry": 0.28, "isotope": "17O", "quadrupole_coupling_size_MHz": 4.99, "highest_NQR_line_MHz": 1.47}, "O18": {"Vzz_1e21_V_per_m2": 7.31, "asymmetry": 0.5, "isotope": "17O", "quadrupole_coupling_size_MHz": 4.53, "highest_NQR_line_MHz": 1.3}, "O19": {"Vzz_1e21_V_per_m2": 8.12, "asymmetry": 0.92, "isotope": "17O", "quadrupole_coupling_size_MHz": 5.02, "highest_NQR_line_MHz": 1.35}, "O20": {"Vzz_1e21_V_per_m2": 9.71, "asymmetry": 0.45, "isotope": "17O", "quadrupole_coupling_size_MHz": 6.01, "highest_NQR_line_MHz": 1.74}, "O21": {"Vzz_1e21_V_per_m2": 13.9, "asymmetry": 0.63, "isotope": "17O", "quadrupole_coupling_size_MHz": 8.62, "highest_NQR_line_MHz": 2.43}, "O22": {"Vzz_1e21_V_per_m2": 8.33, "asymmetry": 0.74, "isotope": "17O", "quadrupole_coupling_size_MHz": 5.15, "highest_NQR_line_MHz": 1.42}}}, "ground_state": {"method": "r²SCAN", "program": "dft", "energy_above_hull_meV_per_atom": 0, "magnetic_order": "none"}, "notes_on_the_results": {"notes": ["By Löwdin's projections, B1's p orbital along the axis of Vzz holds 0.52 electrons, and the two across it 0.62 each on average; B5's p orbital along the axis of Vzz holds 0.52 electrons, and the two across it 0.62 each on average; B6's p orbital along the axis of Vzz holds 0.52 electrons, and the two across it 0.63 each on average. These counts move charge from anions to cations, so they compare only between sites with like neighbours, and to about 0.03 electron. In our tests an imbalance of under 0.2 electron followed the gradient poorly.", "Where the asymmetry is near 1, Vzz's sign and axis say little."]}, "run_times": {"this_property": ["r²SCAN single point with electric field gradients (77 atoms, 48 k-points): 38 s on 16 vCPUs (AMD EPYC).", "r²SCAN single point (77 atoms, 48 k-points): 70 s on 16 vCPUs (AMD EPYC).", "Together these used 29 vCPU-minutes."]}}